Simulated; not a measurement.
{"property": "binding of a point defect to a dislocation", "host": "AlAs", "host_structure": "zinc-blende", "dislocation": "90° Shockley partial", "burgers_vector": "1/6⟨112⟩, 2.32 Å long", "line": "⟨110⟩", "glide_plane": "{111}", "core": "As core", "form": "glide set, with the double-period reconstruction", "defect": "Sn in place of Al", "series": ["Substitutes for Al, and its vacancy, at the 90° Shockley partial (As core; double period) in AlAs, by defect", "Sn in place of Al at the dislocations of AlAs, by dislocation"], "definition": "The defect's energy in the perfect crystal less that at its best place found at the core, each over the same cell without it, so that a positive value means attraction. The defect is defined by the atoms added and removed, and may take any shape. The main value has the Fermi level at the middle of each method's own gap, and on each side the charge that HSE06 makes stable there, among those found. The cores' own bands keep their filling.", "cell": "A periodic cell of 576 atoms, 16.1 Å long along the line, has two straight dislocations of opposite sign, joined by a ribbon of intrinsic stacking fault. Each lies 20 Å from the nearest other, and the cell was strained to cancel its mean stress, except along the line. The two cores are chemically unlike, and can carry opposite charges, which shifts each one's electrostatic potential. One dislocation takes the defect.", "method": "Plane-wave PAW DFT in our DFT code, at 0 K, with no vibrations or spin–orbit coupling. Every run has a cutoff of 330 eV (the middle of its fade, and below the program's default for many elements), with our DFT code's larger frozen core for As, and Gaussian smearing of 0.01 eV. r²SCAN relaxed the structures, at its own lattice. The values in HSE06 and a dielectric-dependent r²SCAN hybrid (12.1% exact exchange, which is 1/ε∞ in r²SCAN) are single points on those. Each supercell's energy follows our DFT code's search for lower electronic states, magnetic ones included. The reference is a perfect supercell of 576 atoms with the same length along the line. Forces are under 0.02 eV/Å, at the k-point (¼, ¼, ¼). Charged cells have Kumagai and Oba's correction, with r²SCAN's static permittivity (a mean of 10.3), and the two cells are aligned by the potential at the atoms farthest from the cores. A charge counts only where our own test finds its carriers bound to the defect, and not spread through the cell or along a core. A carrier that only a hybrid's own relaxation would trap is missed.", "search": "At the core the learned potential PET-MAD made 65 relaxations, from unlike sites and from random leaps. At each charge of the main search another learned potential relaxed 45 starts. DFT relaxed 65 structures: the lowest of those and some sites picked for their strain or bonding, and at other charges its own lowest and some with a bond opened, and some in or beside the form in which the clean core traps a pair of carriers, and some from forms that were found for like defects or in other cells. The perfect crystal was searched likewise, with 7 in DFT.", "known_errors": "This kind of calculation missed its small check against measurements. In Si, r²SCAN binds neutral O 44% and neutral B 90% more strongly than measured, and neutral Au 53% more weakly, though measurements average over sites. A weaker check of sites, mostly against images of nitride alloys, passed with 9 of 10: in eight cases in GaN, AlN and diamond (four from one experiment) r²SCAN puts the solute on the observed side of the core, as its size alone would, and in GaN it picks the dislocation that gathers more Al, but not the one that gathers more Mg. Binding energies in other hosts, and the charge levels, are unchecked. In 15 repeats, a cell with 1.8 times the atoms changed r²SCAN's binding by 0.025 eV (3%) on average, and by up to 0.08 eV (20%) for a charged dopant in GaAs. In 5, a longer line changed it by 0.016 eV (1%) on average. In 29 random cases, two searches from different seeds, one twice as wide and neither with exchanges of atoms, gave main values within 0.05 eV in 25. For a vacancy and an interstitial in SiC they differed by 0.6 and 0.7 eV (19 and 66%). In 6 cases the energy at some charge differed by over 0.1 eV, so the other charges and the levels are less sure. On 67 bindings in 14 semiconductors, r²SCAN in VASP differed by 0.024 eV (2%) on average, and at most by 0.18 eV (43%), for Cu in InP. That leaves out five in which VASP ended in another spin state, and those in which it gave no value. In 58 tests of r²SCAN, PBEsol and RPBE on small cells, these settings gave forces within 0.5% of those at 600 eV with the default cores.", "doubts": ["A charged defect's binding here includes the electrostatic potential of a charged line, which depends on the distance to the other core, and in a real crystal on its screening.", "Some of these results are doubtful; see the notes after them."], "charge": {"at_the_core": -1, "in_the_perfect_crystal": 1}, "binding_energy_eV": {"r²SCAN": 0.39, "HSE06": 0.12, "dielectric-dependent r²SCAN hybrid": 0.27}, "by_charge": {"+1": {"r²SCAN at the core": "4 As at 2.61–2.69 Å, 0.0 μB", "r²SCAN in the perfect crystal": "4 As at 2.60 Å, 0.0 μB", "binding_eV": {"r²SCAN": -0.18, "HSE06": -0.2}}, "0": {"r²SCAN at the core": "4 As at 2.59–2.67 Å, 1.0 μB", "r²SCAN in the perfect crystal": "4 As at 2.67–2.68 Å, 1.0 μB", "binding_eV": {"r²SCAN": 0.91}}, "−1": {"r²SCAN at the core": "4 As at 2.59–2.67 Å, 0.0 μB", "r²SCAN in the perfect crystal": "3 As + 3 Al at 2.62–3.12 Å, 0.0 μB, and metastable, as freeing carriers to a band gains 0.22 eV"}, "−2": {"r²SCAN at the core": "5 As at 2.70–3.07 Å, 1.0 μB", "r²SCAN in the perfect crystal": "not calculated"}, "−3": {"r²SCAN at the core": "5 As at 2.71–3.22 Å, 0.0 μB", "r²SCAN in the perfect crystal": "not calculated"}}, "charge_levels": {"about": "Transitions between the charges that count, in eV above the perfect crystal's valence edge, so with no shallow, hydrogen-like ones. HSE06 has only the charges that r²SCAN makes stable, or nearly so, in or near its gap, at the core or in the crystal. The core's are given only within the window in which the clean core stays neutral, as judged by the clean array's bands and by opening a bond to trap two carriers. Here it's narrowed by a deeper trap, which separate runs found by relaxing a guest's charged form without the guest.", "r²SCAN": {"crystal's_gap": 1.81, "in_the_perfect_crystal": "none found", "window": [0.78, 0.96], "at_the_core": {"−1/−2": 0.81}, "binding_eV_with_the_Fermi_level_at_the_window's_ends": [0.14]}, "HSE06": {"crystal's_gap": 2.09, "in_the_perfect_crystal": "none found", "window": [0.77, 1.23], "at_the_core": {"+1/−1": 0.88, "−1/−2": 1.1, "−2/−3": 1.16}, "binding_eV_with_the_Fermi_level_at_the_window's_ends": [-0.2, 0.7]}}, "by_place": {"about": "r²SCAN's binding at each unlike place that it relaxed, with the charge +1 there and in the perfect crystal. It leaves out 2 where the defect didn't hold that charge or the other dislocation changed, which may be lower.", "columns": ["x from the core's middle (Å)", "y", "the clean site's volume (% over the crystal's)", "nearest atoms", "binding (eV)"], "rows": [[-11.3, -9.3, 0.0, "4 As at 2.60–2.61 Å", 0.02, "between the dislocations"], [2.6, 3.8, 5.0, "4 As at 2.61–2.69 Å", -0.18], [-1.0, 3.8, 3.7, "4 As at 2.60–2.68 Å", -0.18], [2.7, 3.9, 1.3, "4 As at 2.61–2.64 Å", -0.19], [-1.0, 3.8, 4.8, "4 As at 2.63–2.66 Å", -0.2], [-2.1, -6.2, -3.6, "4 As at 2.57–2.58 Å", -0.24], [4.2, 0.6, 5.1, "4 As at 2.57–2.70 Å", -0.28], [-3.7, 0.6, 4.8, "4 As at 2.58–2.69 Å", -0.29], [1.0, 0.6, 2.5, "4 As at 2.60–2.67 Å", -0.39]]}, "structures_in_r²SCAN": {"about": "Of the main states. Atoms are given in Å from the guest, with z along the line, and at the core y normal to {111}. The crystal's nearest neighbours are 2.46 Å apart. A Löwdin charge depends on its basis, and suits only a comparison of the two places.", "clean_core": {"period_ang": 8.03, "in_8.03_ang_of_line": {"rings_of_3_4_5_or_7_atoms": {"5": 4, "7": 8}, "atoms_without_their_four_usual_neighbours": {"As bonded to 3 Al and 1 As": 4}}, "shortest_and_longest_bonds_ang": {"Al–As": [2.39, 2.56], "As–As": [2.51, 2.51]}, "least_and_greatest_bond_angle_deg": [94, 133]}, "at_the_core": {"ang_from_the_core's_middle": 4.5, "side": "away from the extra half-plane (stretched)", "clean_site's_Voronoi_volume_percent_over_the_crystal's": 5.1, "clean_site's_neighbours": {"As": 4}, "electron's_potential_energy_at_the_clean_site_over_the_far_atoms'_eV": -0.59, "nearest_atoms": "4 As at 2.59–2.67 Å", "ang_off_its_site": 0.37, "host_atoms_that_moved_over_0.3_bonds": 4, "Lowdin_charge_e": 0.43, "moment_added_to_the_cell_muB": 0.0, "charge_correction_eV": 0.07, "atoms": ["Sn 0.00 0.00 0.00", "As -1.16 -0.83 2.17", "As -1.43 -0.82 -2.02", "As 2.48 -0.82 0.43", "As -0.57 2.60 0.28", "Al 3.42 0.09 -1.62", "Al -0.90 -3.22 -1.77", "Al 1.78 3.37 0.32", "Al -0.04 0.00 -3.87", "As 0.27 -4.07 0.24", "Al -1.89 3.17 -1.75", "Al -0.88 -3.31 2.25", "Al -0.08 0.09 4.14", "Al 2.56 -3.28 0.33", "Al 3.41 0.10 2.46", "As 2.93 2.52 -1.69", "Al -3.42 0.09 2.53", "As 2.29 -0.81 -3.56"]}, "in_the_perfect_crystal": {"nearest_atoms": "4 As at 2.60 Å", "ang_off_its_site": 0.0, "host_atoms_that_moved_over_0.3_bonds": 0, "Lowdin_charge_e": 0.52, "moment_added_to_the_cell_muB": 0.0, "charge_correction_eV": 0.07, "atoms": ["Sn 0.00 0.00 0.00", "As 1.23 -0.87 -2.12", "As 1.23 -0.87 2.12", "As -2.45 -0.87 0.00", "As 0.00 2.60 0.00", "Al -0.02 0.02 -4.07", "Al -0.02 0.02 4.07", "Al -1.19 3.31 -2.05", "Al 3.54 0.02 -2.02", "Al -3.52 0.02 -2.05", "Al -3.52 0.02 2.05", "Al 3.54 0.02 2.02", "Al -1.19 3.31 2.05", "Al 1.17 -3.34 2.02", "Al 1.17 -3.34 -2.02", "Al -2.33 -3.34 0.00", "Al 2.38 3.31 0.00"]}}, "notes_on_the_results": {"doubts": ["At the main charge, a state 0.13 eV lower in r²SCAN was set aside, as the other dislocation's bonds had changed in it.", "Atoms over two bonds from the defect moved by up to 1.5 Å, so the core has shifted or been rebuilt, and the value holds for one defect in each 16 Å of line."]}, "run_times": ["r²SCAN relaxation of the host alone in the dipole's cell, with a search for lower electronic states, in our DFT code (576 atoms): 30 s on one H100.", "a search of a defect's sites and shapes, with the learned potential PET-MAD, 2 runs (576 atoms): 227 to 308 s each on 16 vCPUs (AMD EPYC).", "r²SCAN relaxation of the defect in the dipole's cell, with a search for lower electronic states, in our DFT code, 65 runs (576 atoms): 28 to 241 s each on one H100.", "relaxations with a learned potential, and not DFT, 8 runs (576 atoms): 4 to 14 s each on one shared H100.", "r²SCAN relaxation of the host after the guest has left, in the dipole's cell, with a search for lower electronic states, in our DFT code, 6 runs (576 atoms): 40 to 226 s each on one H100.", "HSE06 single point of the defect in the dipole's cell, with a search for lower electronic states, in our DFT code, 4 runs (576 atoms): 49 to 56 s each on one H100.", "HSE06 single point of the host alone in the dipole's cell, with a search for lower electronic states, in our DFT code (576 atoms): 49 s on one H100.", "r²SCAN relaxation of carriers that the clean core traps, in the dipole's cell, with a search for lower electronic states, in our DFT code, 2 runs (576 atoms): 32 to 213 s each on one H100.", "HSE06 single point of carriers that the clean core traps, in the dipole's cell, with a search for lower electronic states, in our DFT code (576 atoms): 50 s on one H100.", "dielectric-dependent r²SCAN hybrid single point of the defect in the dipole's cell, with a search for lower electronic states, in our DFT code (576 atoms): 70 s on one H100.", "dielectric-dependent r²SCAN hybrid single point of the host alone in the dipole's cell, with a search for lower electronic states, in our DFT code (576 atoms): 77 s on one H100.", "r²SCAN relaxation of the host alone in the perfect supercell, with a search for lower electronic states, in our DFT code (576 atoms): 24 s on one H100.", "r²SCAN relaxation of the defect in the perfect supercell, with a search for lower electronic states, in our DFT code, 7 runs (576 atoms): 28 to 77 s each on one H100.", "HSE06 single point of the defect in the perfect supercell, with a search for lower electronic states, in our DFT code, 3 runs (576 atoms): 49 to 55 s each on one H100.", "HSE06 single point of the host alone in the perfect supercell, with a search for lower electronic states, in our DFT code (576 atoms): 50 s on one H100.", "dielectric-dependent r²SCAN hybrid single point of the defect in the perfect supercell, with a search for lower electronic states, in our DFT code (576 atoms): 70 s on one H100.", "dielectric-dependent r²SCAN hybrid single point of the host alone in the perfect supercell, with a search for lower electronic states, in our DFT code (576 atoms): 72 s on one H100."]}